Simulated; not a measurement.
{"formula": "Zr3Ni3Ga8", "space_group": "C2/m", "property": "orbital make-up of the electronic states", "method": {"name": "r²SCAN, with Löwdin's projections of the states", "program": "our DFT code", "known_error": "In our tests on 61 crystals, our DFT code and VASP agreed within 0.05 eV on a centre and 1 point on a share nine times in ten, but another choice of orbitals often changes a share by 10 to 60% of itself, and typically moves a centre by 0.1 eV, or by 0.3 for an early metal's d and 0.7 for a metal's p."}, "notes": ["Our DFT code projects the states on free atoms' orbitals, made orthogonal by Löwdin's method, and our own script averages over energy, so counts and shares are approximate.", "A shell's centre is the mean energy of the middle 80% of its filled states, over all its element's atoms, and its marks are the means around their 10% and 90% points. Its count includes its share of the bonds, so a formally empty shell has one too.", "Energies are from the Fermi level, and states are counted down to −12 eV, or −17 for Zr 4d, Ga 4s and Ga 4p. A shell may have gaps between its marks, so its centre is a mean and needn't be a level. Weight in a distant band can pull a mark far out, and the centre too.", "Densities of states are of both spins, and are converged to about 5%, except beside narrow peaks and in dips. Those at the Fermi level are averaged over about 0.1 eV, so beside a steep edge they take in its tail.", "The rest of the states lies in shells that aren't named, such as most elements' outer s, or in no orbital, as between the atoms. Most metals' empty p shells aren't projected on, so their neighbours' counts and shares take in part of that weight."], "structure": {"cell": {"a": 14.861, "b": 4.048, "c": 9.016, "beta": 126.9}, "sites": [["Zr", "2a", 0, 0, 0], ["Zr", "4i", 0.2941, 0, 0.3065], ["Ni", "2c", 0, 0, 0.5], ["Ni", "4i", 0.3498, 0, 0.7035], ["Ga", "4i", 0.1417, 0, 0.8501], ["Ga", "4i", 0.15, 0, 0.4303], ["Ga", "4i", 0.3499, 0, 0.9601], ["Ga", "4i", 0.5004, 0, 0.325]], "relaxed_in": "r²SCAN", "starting_structure": "a calculated one from the Alexandria database"}, "values": {"filled_shells": {"Zr 4d": {"electrons_per_atom": 3.1, "centre_eV": -2.41, "lower_mark_eV": -6.5, "upper_mark_eV": -0.3}, "Ni 3d": {"electrons_per_atom": 8.9, "centre_eV": -2.11, "lower_mark_eV": -3.4, "upper_mark_eV": -1.0}, "Ga 4s": {"electrons_per_atom": 1.0, "centre_eV": -7.23, "lower_mark_eV": -10.5, "upper_mark_eV": -3.0}, "Ga 4p": {"electrons_per_atom": 2.3, "centre_eV": -3.93, "lower_mark_eV": -8.6, "upper_mark_eV": -1.0}}, "states_at_the_fermi_level_per_eV_per_atom": 0.59, "mean_states_per_eV_per_atom_in_ranges_from_the_fermi_level": {"−1.5 to 0 eV": 0.59, "−0.3 to 0 eV": 0.49, "0 to 0.3 eV": 0.49, "0 to 1.5 eV": 0.41}, "shares_at_the_fermi_level_percent": {"Zr 4d": 49, "Ni 3d": 26, "Ga 4p": 17, "Ga 4s": 4, "the rest": 4}, "states_at_the_fermi_level_per_eV_per_atom_of_its_element": {"Zr 4d": 1.35, "Ni 3d": 0.73, "Ga 4s": 0.039, "Ga 4p": 0.18}}, "ground_state": {"method": "r²SCAN", "program": "our DFT code", "energy_above_hull_meV_per_atom": 93, "magnetic_order": "none"}, "notes_on_the_results": {"notes": ["Within 1.5 eV of the Fermi level the density of states, per eV and atom and averaged over about 0.1 eV, is highest (0.92) at the lower end of that range. Within 1.5 eV of the Fermi level it is lowest (0.28) at +0.65 eV."]}, "run_times": {"this_property": ["Our DFT code, r²SCAN single point with density of states (14 atoms, 10×10×10 k-mesh, 18×18×18 k-mesh for the density of states): 5.5 min on 16 vCPUs (Intel Xeon)."]}}